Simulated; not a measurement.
{"formula": "TiRu6Ga5", "space_group": "Cmmm", "property": "Bader charges", "method": {"name": "r²SCAN, with Bader's analysis of the density", "program": "our DFT code", "known_error": "In our tests on over 100 crystals, our DFT code's and VASP's mean charges of an element differed by 0.01 e in the median, and by about 0.3 e at most, in perchlorates, where our DFT code's match a calculation with all the electrons."}, "notes": ["Sites are numbered by element in the order of the structure's list, and are given only where an element's atoms differ by 0.05 e or more.", "A Bader charge is not an oxidation state: in a salt it's usually smaller, and in an alloy it also counts how the atoms share the space.", "Our own script averages the atoms' charges, and gives any maximum of the density on a bond between two like atoms of a non-metal or metalloid to those atoms.", "Electrons between the atoms, as in an electride, count as an atom's unless the density has a maximum there."], "structure": {"cell": {"a": 4.262, "b": 12.734, "c": 6.018}, "sites": [["Ti", "2a", 0, 0, 0], ["Ru", "4l", 0, 0.5, 0.2573], ["Ru", "8n", 0, 0.1697, 0.2503], ["Ga", "2d", 0, 0, 0.5], ["Ga", "4i", 0, 0.3383, 0], ["Ga", "4j", 0, 0.3345, 0.5]], "relaxed_in": "r²SCAN", "starting_structure": "a calculated one from the Alexandria database"}, "values": {"mean_charges_e": {"Ti": 1.5, "Ru": -0.65, "Ga": 0.48}, "charges_of_unlike_sites_e": {"Ru1": -0.73, "Ru2": -0.61, "Ga1": 0.47, "Ga2": 0.44, "Ga3": 0.53}, "mean_basin_volumes_Å3": {"Ti": 8.8, "Ru": 16.5, "Ga": 11.1}}, "ground_state": {"method": "r²SCAN", "program": "our DFT code", "energy_above_hull_meV_per_atom": 0, "magnetic_order": "none"}, "run_times": {"this_property": ["Our DFT code, r²SCAN single point with Bader charges (12 atoms, 540 k-points): 46 s on 4 vCPUs (AMD EPYC)."]}}